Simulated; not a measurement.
{"formula": "Ca3B2N4", "space_group": "Pnnm", "property": "phonon spectrum", "method": {"name": "harmonic phonons by finite displacements in r²SCAN", "program": "The DFT code for the forces and phonopy 4.13 for the interpolation, with our own scripts for the force constants and sums", "known_error": "In our tests of r²SCAN on insulators without moments, the highest optical frequency at Γ, without any longitudinal shift, was typically 1.3% from the measured one (91 crystals) and the entropy at 298 K 1.2% (62), with nine in ten within about 6 and 4%, but one soft polar mode was 30% too low."}, "notes": ["The force constants are from frozen waves at 8 distinct wavevectors, on a superlattice that is at least 14 Å across.", "The LO–TO splitting is from Born charges and ε∞ found by perturbation theory with r²SCAN.", "The optical frequencies at Γ are without the shift of the longitudinal modes.", "The sums over the modes are given whether or not the crystal survives to each temperature, and leave out anharmonicity and thermal expansion.", "An instability between the calculated wavevectors could be missed, as could a weak one to a uniform strain.", "The Debye temperature is that of a Debye spectrum with the same mean frequency, and can lie far from the usual one, which rests on the sound waves.", "The dispersion's lines are in the reciprocal axes of the conventional cell, and run from Γ up to the wave that doubles the primitive cell. A point with * is interpolated, which is least sure for the lowest branches, and can make a real mode imaginary. At ζ = 0 the longitudinal modes have their shift for that direction. Only the lowest and the highest modes are listed, and … stands for the rest.", "Wavevectors q are in the reciprocal axes of the conventional cell.", "The remaining notes are on the crystal's structure and ground state.", "The gap in r²SCAN is typically 20 to 30% too narrow, by our tests."], "structure": {"cell": {"a": 7.354, "b": 10.429, "c": 10.191}, "sites": [["Ca", "2a", 0, 0, 0], ["Ca", "2b", 0, 0, 0.5], ["Ca", "2c", 0, 0.5, 0], ["Ca", "4g", 0.2471, 0.2416, 0], ["Ca", "8h", 0.0096, 0.7394, 0.2536], ["B", "4g", 0.259, 0.7399, 0], ["B", "8h", 0.238, 0.0043, 0.2553], ["N", "4g", 0.0773, 0.7457, 0], ["N", "4g", 0.4392, 0.728, 0], ["N", "8h", 0.2067, 0.1031, 0.1762], ["N", "8h", 0.2337, 0.4082, 0.1602]], "relaxed_in": "r²SCAN", "starting_structure": "a calculated one from the Alexandria database"}, "values": {"has_imaginary_modes": false, "highest_frequency_cm-1": 1827, "optical_frequencies_at_gamma_cm-1": [85, 85, 87, 91, 94, 95, 95, 99, 99, 108, 111, 115, 123, 132, 132, 134, 134, 144, 146, 146, 146, 147, 149, 160, 165, 167, 167, 168, 169, 173, 173, 175, 176, 177, 180, 182, 183, 184, 184, 187, 188, 189, 192, 201, 201, 202, 202, 203, 203, 204, 206, 206, 215, 218, 220, 224, 224, 227, 231, 231, 232, 232, 235, 244, 248, 249, 253, 254, 254, 255, 260, 261, 265, 267, 269, 276, 276, 278, 281, 284, 288, 291, 298, 300, 302, 310, 311, 311, 316, 317, 320, 322, 328, 331, 332, 341, 346, 355, 356, 361, 361, 364, 368, 373, 375, 377, 380, 388, 391, 392, 393, 578, 578, 578, 579, 581, 584, 584, 585, 586, 588, 591, 592, 595, 595, 597, 600, 600, 600, 601, 603, 604, 605, 605, 606, 1108, 1111, 1111, 1112, 1112, 1113, 1114, 1115, 1117, 1118, 1124, 1126, 1743, 1744, 1746, 1750, 1754, 1755, 1758, 1764, 1768, 1775, 1801, 1816], "highest_longitudinal_frequency_at_gamma_cm-1": 1823, "frequencies_at_zone_boundary_cm-1": {"q = (0, 1/2, 0)": [54, 54, 75, 75, 91, 91, 95, 95, 98, 98, 99, 99, 114, 114, 116, 116, 119, 119, 139, 139, 141, 141, 144, 144, 149, 149, 158, 158, 167, 167, 167, 167, 170, 170, 174, 174, 180, 180, 183, 183, 184, 184, 191, 191, 199, 199, 203, 203, 204, 204, 208, 208, 215, 215, 216, 216, 217, 217, 220, 220, 229, 229, 230, 230, 234, 234, 247, 247, 251, 251, 253, 253, 261, 261, 265, 265, 270, 270, 273, 273, 275, 275, 282, 282, 300, 300, 303, 303, 308, 308, 315, 315, 328, 328, 331, 331, 339, 339, 342, 342, 346, 346, 364, 364, 367, 367, 369, 369, 375, 375, 391, 391, 426, 426, 578, 578, 581, 581, 582, 582, 585, 585, 589, 589, 592, 592, 595, 595, 599, 599, 599, 599, 603, 603, 604, 604, 605, 605, 1109, 1109, 1112, 1112, 1112, 1112, 1117, 1117, 1118, 1118, 1122, 1122, 1750, 1750, 1750, 1750, 1760, 1760, 1761, 1761, 1785, 1785, 1812, 1812], "q = (0, 0, 1/2)": [60, 60, 76, 76, 91, 91, 93, 93, 97, 97, 106, 106, 108, 108, 115, 115, 120, 120, 129, 129, 140, 140, 149, 149, 155, 155, 155, 155, 165, 165, 166, 166, 171, 171, 179, 179, 182, 182, 186, 186, 187, 187, 188, 188, 200, 200, 201, 201, 202, 202, 204, 204, 207, 207, 215, 215, 219, 219, 225, 225, 226, 226, 231, 231, 232, 232, 246, 246, 247, 247, 257, 257, 263, 263, 266, 266, 274, 274, 277, 277, 286, 286, 289, 289, 296, 296, 309, 309, 310, 310, 320, 320, 328, 328, 328, 328, 340, 340, 341, 341, 344, 344, 350, 350, 351, 351, 370, 370, 375, 375, 398, 398, 433, 433, 578, 578, 579, 579, 581, 581, 584, 584, 591, 591, 594, 594, 595, 595, 595, 595, 602, 602, 603, 603, 604, 604, 605, 605, 1110, 1110, 1111, 1111, 1112, 1112, 1116, 1116, 1119, 1119, 1123, 1123, 1747, 1747, 1752, 1752, 1755, 1755, 1761, 1761, 1795, 1795, 1796, 1796], "q = (0, 1/2, 1/2)": [65, 65, 72, 72, 81, 81, 85, 85, 99, 99, 105, 105, 105, 105, 121, 121, 134, 134, 136, 136, 142, 142, 147, 147, 150, 150, 155, 155, 164, 164, 167, 167, 169, 169, 174, 174, 181, 181, 183, 183, 186, 186, 192, 192, 194, 194, 195, 195, 203, 203, 208, 208, 213, 213, 215, 215, 218, 218, 224, 224, 228, 228, 229, 229, 231, 231, 247, 247, 248, 248, 254, 254, 268, 268, 270, 270, 273, 273, 274, 274, 279, 279, 287, 287, 291, 291, 312, 312, 319, 319, 321, 321, 326, 326, 328, 328, 330, 330, 342, 342, 351, 351, 362, 362, 368, 368, 378, 378, 380, 380, 393, 393, 394, 394, 579, 579, 579, 579, 582, 582, 582, 582, 592, 592, 595, 595, 595, 595, 595, 595, 602, 602, 603, 603, 604, 604, 604, 604, 1110, 1110, 1111, 1111, 1114, 1114, 1115, 1115, 1120, 1120, 1121, 1121, 1751, 1751, 1757, 1757, 1763, 1763, 1764, 1764, 1789, 1789, 1790, 1790], "q = (1/2, 0, 0)": [70, 70, 79, 79, 100, 100, 100, 100, 118, 118, 120, 120, 130, 130, 132, 132, 137, 137, 138, 138, 143, 143, 148, 148, 154, 154, 161, 161, 163, 163, 171, 171, 172, 172, 175, 175, 176, 176, 179, 179, 182, 182, 189, 189, 199, 199, 200, 200, 204, 204, 204, 204, 210, 210, 213, 213, 221, 221, 226, 226, 228, 228, 235, 235, 241, 241, 245, 245, 251, 251, 258, 258, 266, 266, 269, 269, 273, 273, 278, 278, 282, 282, 287, 287, 291, 291, 300, 300, 306, 306, 319, 319, 321, 321, 321, 321, 332, 332, 348, 348, 358, 358, 363, 363, 375, 375, 379, 379, 382, 382, 392, 392, 397, 397, 579, 579, 582, 582, 583, 583, 585, 585, 592, 592, 593, 593, 594, 594, 597, 597, 600, 600, 603, 603, 603, 603, 606, 606, 1110, 1110, 1111, 1111, 1113, 1113, 1114, 1114, 1115, 1115, 1122, 1122, 1738, 1738, 1743, 1743, 1760, 1760, 1765, 1765, 1781, 1781, 1825, 1825], "q = (1/2, 1/2, 0)": [81, 81, 97, 97, 101, 101, 104, 104, 111, 111, 113, 113, 126, 126, 130, 130, 137, 137, 138, 138, 141, 141, 150, 150, 151, 151, 162, 162, 164, 164, 169, 169, 176, 176, 176, 176, 177, 177, 184, 184, 189, 189, 193, 193, 197, 197, 199, 199, 201, 201, 204, 204, 205, 205, 214, 214, 226, 226, 227, 227, 227, 227, 238, 238, 240, 240, 246, 246, 251, 251, 258, 258, 258, 258, 261, 261, 264, 264, 279, 279, 280, 280, 291, 291, 292, 292, 297, 297, 304, 304, 325, 325, 326, 326, 336, 336, 339, 339, 341, 341, 341, 341, 364, 364, 370, 370, 373, 373, 375, 375, 404, 404, 406, 406, 582, 582, 582, 582, 583, 583, 583, 583, 592, 592, 593, 593, 594, 594, 596, 596, 602, 602, 602, 602, 604, 604, 605, 605, 1110, 1110, 1110, 1110, 1113, 1113, 1115, 1115, 1117, 1117, 1119, 1119, 1742, 1742, 1746, 1746, 1754, 1754, 1756, 1756, 1808, 1808, 1810, 1810], "q = (1/2, 0, 1/2)": [82, 82, 98, 98, 99, 99, 106, 106, 107, 107, 119, 119, 120, 120, 126, 126, 133, 133, 135, 135, 147, 147, 149, 149, 152, 152, 160, 160, 161, 161, 168, 168, 173, 173, 181, 181, 183, 183, 186, 186, 192, 192, 194, 194, 198, 198, 199, 199, 206, 206, 206, 206, 213, 213, 214, 214, 218, 218, 228, 228, 229, 229, 235, 235, 241, 241, 244, 244, 246, 246, 254, 254, 258, 258, 262, 262, 269, 269, 271, 271, 276, 276, 291, 291, 302, 302, 306, 306, 316, 316, 323, 323, 326, 326, 329, 329, 339, 339, 342, 342, 347, 347, 351, 351, 352, 352, 370, 370, 376, 376, 408, 408, 414, 414, 579, 579, 581, 581, 584, 584, 587, 587, 592, 592, 592, 592, 594, 594, 597, 597, 600, 600, 602, 602, 604, 604, 606, 606, 1110, 1110, 1110, 1110, 1113, 1113, 1113, 1113, 1119, 1119, 1119, 1119, 1743, 1743, 1748, 1748, 1750, 1750, 1755, 1755, 1801, 1801, 1815, 1815], "q = (1/2, 1/2, 1/2)": [83, 83, 84, 84, 86, 86, 103, 103, 120, 120, 121, 121, 125, 125, 128, 128, 134, 134, 135, 135, 141, 141, 148, 148, 153, 153, 159, 159, 159, 159, 162, 162, 173, 173, 183, 183, 185, 185, 187, 187, 189, 189, 192, 192, 194, 194, 202, 202, 205, 205, 208, 208, 212, 212, 214, 214, 220, 220, 231, 231, 232, 232, 243, 243, 244, 244, 248, 248, 248, 248, 256, 256, 257, 257, 258, 258, 263, 263, 273, 273, 274, 274, 292, 292, 301, 301, 310, 310, 313, 313, 316, 316, 323, 323, 326, 326, 328, 328, 332, 332, 355, 355, 368, 368, 370, 370, 382, 382, 385, 385, 389, 389, 396, 396, 580, 580, 580, 580, 585, 585, 586, 586, 592, 592, 592, 592, 594, 594, 597, 597, 601, 601, 601, 601, 604, 604, 605, 605, 1109, 1109, 1110, 1110, 1114, 1114, 1117, 1117, 1117, 1117, 1118, 1118, 1739, 1739, 1741, 1741, 1762, 1762, 1763, 1763, 1803, 1803, 1806, 1806]}, "dispersion_cm-1": {"(ζ, 0, 0)": {"ζ = 0": [0, 0, 0, 85, 85, 87, 91, 94, 95, 95, 99, 99, 107, 111, 116, 123, 131, "…", 1768, 1775, 1788, 1801, 1823], "ζ = 1/4*": [39, 45, 84, 91, 93, 93, 95, 100, 102, 106, 107, 112, 114, 117, 128, "…", 1770, 1772, 1788, 1813, 1826], "ζ = 1/2": [70, 70, 79, 79, 101, 101, 101, 101, 118, 118, 120, 120, 130, 130, 132, 132, 137, 137, 138, 138, 143, 143, 148, 148, 154, 154, 161, 161, 163, 163, 171, 171, "…", 1743, 1743, 1760, 1760, 1765, 1765, 1781, 1781, 1825, 1825]}, "(0, ζ, 0)": {"ζ = 0": [0, 0, 0, 85, 87, 87, 91, 94, 95, 98, 99, 99, 107, 111, 115, 126, 131, "…", 1768, 1775, 1801, 1808, 1816], "ζ = 1/4*": [28, 41, 60, 74, 88, 89, 91, 96, 96, 99, 99, 101, 105, 115, 115, "…", 1771, 1773, 1796, 1810, 1815], "ζ = 1/2": [54, 54, 75, 75, 91, 91, 95, 95, 99, 99, 99, 99, 114, 114, 116, 116, 119, 119, 139, 139, 141, 141, 144, 144, 149, 149, 158, 158, 167, 167, 167, 167, "…", 1750, 1750, 1760, 1760, 1761, 1761, 1785, 1785, 1812, 1812]}, "(0, 0, ζ)": {"ζ = 0": [0, 0, 0, 85, 85, 89, 91, 94, 95, 95, 99, 99, 107, 111, 115, 123, 131, "…", 1768, 1775, 1791, 1801, 1816], "ζ = 1/4*": [32, 42, 60, 79, 88, 91, 92, 93, 94, 96, 96, 102, 107, 115, 117, "…", 1766, 1781, 1793, 1800, 1809], "ζ = 1/2": [60, 60, 76, 76, 91, 91, 93, 93, 97, 97, 106, 106, 108, 108, 115, 115, 120, 120, 129, 129, 140, 140, 149, 149, 155, 155, 155, 155, 165, 165, "…", 1752, 1752, 1755, 1755, 1761, 1761, 1795, 1795, 1796, 1796]}}, "density_of_states": {"bin_width_cm-1": 100, "percent_of_modes": [5, 24, 24, 16, 2, 10, 5, 0, 0, 0, 0, 7, 0, 0, 0, 0, 0, 6, 1]}, "mean_frequency_cm-1": 462, "mean_frequency_by_element_cm-1": {"Ca": 202, "B": 774, "N": 502}, "debye_temperature_of_the_mean_frequency_K": 887, "widest_gap_cm-1": 612, "branch_groups": [{"branches": 114, "range_cm-1": [0, 448], "kinetic_energy_percent": {"Ca": 47, "N": 43}}, {"branches": 24, "range_cm-1": [578, 606], "kinetic_energy_percent": {"B": 69, "N": 31}}, {"branches": 12, "range_cm-1": [1108, 1126], "kinetic_energy_percent": {"N": 100}}, {"branches": 12, "range_cm-1": [1738, 1827], "kinetic_energy_percent": {"B": 71, "N": 29}}], "zero_point_energy_meV_per_atom": 86.0, "vibrational_free_energy_meV_per_atom": {"50 K": 86, "100 K": 85, "200 K": 76, "298 K": 59, "600 K": -25, "1000 K": -188}, "vibrational_entropy_J_per_K_mol_atoms": {"50 K": 1.0, "100 K": 4.6, "200 K": 12.6, "298 K": 19.2, "600 K": 33.2, "1000 K": 44.7}, "isochoric_heat_capacity_J_per_K_mol_atoms": {"50 K": 2.6, "100 K": 8.3, "200 K": 14.9, "298 K": 17.9, "600 K": 21.7, "1000 K": 23.5}, "isochoric_specific_heat_at_298_K_J_per_g_K": 0.815, "mean_on_site_force_constant_N_per_m": {"Ca": 117, "B": 592, "N": 362}, "rms_displacement_along_one_axis_at_298_K_Å": {"Ca": 0.093, "B": 0.085, "N": 0.1}, "rms_displacement_along_one_axis_at_0_K_Å": {"Ca": 0.051, "B": 0.059, "N": 0.065}, "rms_displacement_by_axis_at_298_K_Å": {"Ca": {"a": 0.092, "b": 0.095, "c": 0.091}, "B": {"a": 0.084, "b": 0.086, "c": 0.085}, "N": {"a": 0.1, "b": 0.1, "c": 0.101}}}, "ground_state": {"method": "r²SCAN", "program": "dft", "energy_above_hull_meV_per_atom": 0, "magnetic_order": "none"}, "notes_on_the_results": {"notes": ["The zone's boundary is listed only where a wave doubles the cell. The softest mode there has 64% of its kinetic energy on Ca and 27% on N, and moves the atoms mostly along a."]}, "run_times": {"this_property": ["r²SCAN single point, 209 runs: from 20 s (54 atoms, 32 k-points) to 4.1 min (108 atoms, 16 k-points) on 16 vCPUs, summing to 4.8 h.", "r²SCAN DFPT permittivity and Born charges with their ground state (54 atoms, 24 k-points, further k-points of its own for the field's response): 72 s on 16 vCPUs (Intel Xeon).", "phonopy, phonon spectrum and thermal properties from given force constants (54 atoms): 13 s on 4 vCPUs (AMD EPYC).", "phonopy, phonon density of states from given force constants (54 atoms): 5 s on 4 vCPUs (AMD EPYC).", "phonopy, phonon dispersion from given force constants (54 atoms): 3 s on 4 vCPUs (AMD EPYC).", "Together these used 77 vCPU-hours."]}}